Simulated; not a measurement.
{"formula": "NbNiP", "space_group": "Pnma", "property": "optical response and colour of a metal", "method": {"name": "r²SCAN", "program": "dft", "known_error": "In our tests on 21 metals, its reflectance near 633 nm missed the measured one by 4 percentage points in the median, but by 19 to 28 in copper, TiN and AuAl₂, and in an earlier test by 38 in VN."}, "notes": ["The spectrum is that of independent particles, without local fields or spin–orbit coupling. The free electrons' damping isn't calculated, but taken as 0.1 eV. The transitions between bands are smeared by 0.1 eV, and their lifetimes, which would smooth peaks and dips, are left out.", "A reflectance is a flat surface's at normal incidence, and the colour is that of its mirror reflection in daylight. They and ε are means over polarisations. The film is free-standing and has that mean ε, and the sunlight is AM1.5G. The sphere is far smaller than the wavelength, and a value for a range is a mean over photon energy.", "The lowest plasmon is taken as the first energy at which ε₁ rises through zero with an ε₂ under 2, or under 5 if that zero is sharp. The strongest peak of energy loss can lie far higher. Over 8 eV ε₁ often grazes zero, so the plasmon can be many eV wide, and another zero could have counted. Its energy hasn't been tested against measurement."], "values": {"unscreened_plasma_energy_of_free_electrons_eV": 2.29, "least_unscreened_plasma_energy_over_polarisations_eV": 2.14, "polarisation_of_plasmon_and_onset": "along c", "lowest_plasmon_eV": 22.7, "interband_onset_eV": null, "reflectance_percent": {"450 nm": 49, "550 nm": 49, "633 nm": 50, "650 nm": 50}, "permittivity_at_633_nm": {"ε1": 6.3, "ε2": 20}, "interband_ε2": {"0.5 eV": 78, "0.75 eV": 52, "1 eV": 38, "1.25 eV": 28, "1.5 eV": 23, "2 eV": 20, "3 eV": 17, "5 eV": 9.6}, "colour_CIELAB": {"L*": 76, "a*": 1, "b*": 0, "C*": 1}, "sunlight_absorbed_by_an_opaque_piece_percent": 46, "daylight_through_a_10_nm_film_percent": 23, "width_of_hyperbolic_range_eV": 0.0, "absorption_of_a_small_sphere_in_water_um2_per_um3": {"400 to 700 nm": 11, "700 to 1350 nm": 5.0}, "mean_interband_ε2_from_800_to_2500_nm": 41}, "structure": {"cell": {"a": 6.115, "b": 3.577, "c": 7.058}, "sites": [["Nb", "4c", 0.0209, 0.25, 0.1667], ["Ni", "4c", 0.1508, 0.25, 0.5684], ["P", "4c", 0.2842, 0.25, 0.879]], "relaxed_in": "r²SCAN", "starting_structure": "a calculated one from the Materials Project"}, "ground_state": {"method": "r²SCAN", "program": "dft", "energy_above_hull_meV_per_atom": 0, "magnetic_order": "none"}, "notes_on_the_results": {"notes": ["The free electrons' plasma energy is 2.29 eV (2.3 along a, 2.1 along b and 2.4 along c). The plasmon is given for light polarised along c, where the crystal conducts best. That polarisation's ε₁ first rises through zero at 0.20 eV, but with an ε₂ of 177 that is too damped to count as a plasmon. The lowest zero that is sharp, or has little loss, is the plasmon at 22.70 eV.", "For light polarised along c, the ε₂ of the transitions between bands is already over 1 at 0.3 eV, the lowest energy that is looked at, so no onset is given. A clear window, in which it stays under 1 just above the plasmon, is looked for only where the plasmon lies under 5 eV.", "At 633 nm, depending on the polarisation, it reflects 49% along a, 48% along b and 52% along c, a contrast of 5 points by the unrounded values.", "The absorption of a small sphere of it in water has no strong, clear peak between 0.5 and 5 eV, but rises to 46 μm² per μm³ by 5 eV. The sphere's plasmon needs ε₁ near −3.5 and a small ε₂.", "From 3.73 eV to 4.97 eV, ε₁ is negative for one polarisation and positive for another, and that is the widest of several such stretches. But to count as hyperbolic it has to be larger in size than ε₂ in both, and no such range is 0.05 eV wide. Within that stretch it comes nearest at 4.72 eV, where ε is −1.3 + 10i along a, 1.3 + 10i along b and −0.67 + 10i along c."]}, "run_times": {"this_property": ["r²SCAN single point with independent-particle optics (12 atoms, 360 k-points, 89 empty bands): 47 min on 4 vCPUs (AMD EPYC)."]}}